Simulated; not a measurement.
{"formula": "GeS2", "space_group": "I4_1/acd", "property": "point defect", "of": {"defect": "Ge on S's site", "site": ["S", "16e", 0.2125, 0, 0.25]}, "method": {"name": "r²SCAN+rVV10 supercell at one k-point, searched from several starting structures in PBEsol, corrected for its size, and set against HSE06's band edges", "program": "VASP 6.6.1, with our DFT code for the band edges and the permittivity, and pydefect 0.10.1 for the correction", "known_error": "This sort of defect wasn't checked systematically, but donors' levels deeper than 0.1 eV were 0.4 eV from measured ones on average, and anion vacancies' 0.6 eV; formation energies were 0.5 eV off for Schottky and Frenkel pairs, nearly all in halides, and a like calculation of neutral oxygen vacancies was 0.8 eV off."}, "notes": ["Charges from +2 to −2 were calculated, in a supercell of 48 atoms whose images lie 11.0 Å apart. There, at one mean-value k-point, away from Γ, VASP relaxed 18 defect structures with PBEsol, and then, with r²SCAN+rVV10, the best at each charge that the defect held. A relaxation stops, often at its first step in the second functional, once it is predicted to gain under 4 meV more in the first or 8 meV in the second, and that gain is counted. One that runs out of steps may have up to 50 meV left. The size correction (after Kumagai and Oba) uses a static permittivity of 6.4 to 6.8 by axis. Of three sites it is on the one that is lowest at a charge of −2, by 0.18 and 0.26 eV in PBEsol. Its other charges were started only there, and on another site its levels may differ.", "Only the nearest neighbours are listed, so longer bonds may be left out.", "The remaining notes are on the crystal's structure and ground state.", "The gap in r²SCAN+rVV10 is typically 20 to 30% too narrow, by our tests."], "caution": "Some of these results are doubtful; see the notes after them.", "structure": {"origin_choice": 2, "cell": {"a": 11.046, "c": 18.837}, "sites": [["Ge", "32g", 0.0943, 0.1247, 0.3109], ["S", "16d", 0, 0.25, 0.0137], ["S", "16e", 0.2125, 0, 0.25], ["S", "32g", 0.0307, 0.0136, 0.8759]], "relaxed_in": "r²SCAN+rVV10", "starting_structure": "a calculated one from the Materials Project"}, "values": {"stable_charges": null, "transition_levels": null, "formation_energy_with_fermi_level_at_valence_band_top_eV": null, "formation_energy_with_fermi_level_in_mid_gap_eV": null}, "ground_state": {"method": "r²SCAN+rVV10", "program": "our DFT code", "energy_above_hull_meV_per_atom": 0, "magnetic_order": "none"}, "notes_on_the_results": {"notes": ["The band edges are HSE06's, by our DFT code, 3.4 eV apart. Aligned by the mean electrostatic potential, HSE06's valence-band top lies 0.47 eV below r²SCAN+rVV10's, and its conduction-band bottom 0.31 eV above r²SCAN+rVV10's, whose gap is 2.58 eV with the supercell's settings. Unless it is said below, a deep level stays put while those edges move, so its depth changes by that edge's shift.", "The defect's levels aren't settled, since at a charge of +2 the whole cell rearranged. Started from the same rearrangement, the perfect supercell gains nothing that matters in PBEsol, so the rearrangement is the defect's own, and reaches too far for this cell.", "The study goes on without counting those runs of the defect, so none of the numbers below is settled. As the Fermi level rises through the gap, the defect's charge goes from +2 to +1, then 0, then −2. (+2/+1) lies 0.67 eV above the valence-band top and 2.69 eV below the conduction-band bottom. (+1/0) lies 0.83 eV above the valence-band top and 2.52 eV below the conduction-band bottom. (0/−2) lies 2.46 eV above the valence-band top and 0.89 eV below the conduction-band bottom. It takes more than one electron at once (negative U), and there the charge −1 lies 0.10 eV higher.", "At a charge of −2, it has 1 S at 2.37 Å and 2 Ge at 2.52 to 2.58 Å, where S had 2 Ge at 2.22 Å, and lies 0.8 Å off the site, and one S atom has moved 1.4 Å towards the defect's site. At a charge of 0, it has 2 Ge at 2.52 to 2.59 Å and 1 S at 3.00 Å, where S had 2 Ge at 2.22 Å, and lies 0.8 Å off the site. At a charge of +1, with one unpaired electron and 55% of the atoms' spin on one Ge and two S, it has 2 Ge at 2.57 Å and 2 S at 2.84 to 2.90 Å, where S had 2 Ge at 2.22 Å, and lies 0.8 Å off the site. At a charge of +2, it has 2 S at 2.50 Å and 2 Ge at 2.58 Å, where S had 2 Ge at 2.22 Å, and lies 0.7 Å off the site, and 2 S atoms have moved 0.7 Å towards the defect's site.", "Formation energy, not settled: 1.35 eV with the Fermi level in mid-gap (−0.15 eV at the valence-band top and −0.43 eV at the conduction-band bottom), under the conditions of growth that favour the defect most, with chemical potentials, counted from the elements at 0 K, of 0.00 eV for Ge and −0.60 eV for S, in equilibrium with elemental Ge. Under the conditions that favour it least, it costs 1.79 eV more. Where the energy is below zero, the defect would form until it had moved the Fermi level.", "At a charge of −2 the defect can capture a hole from the valence-band top, which frees 2.36 eV. Its luminescence isn't settled, since its levels aren't, so these numbers are only for information. The atoms then move, by 6.0 amu^½ Å in mass-weighted distance, and give 0.61 eV to phonons, so the emission peaks at 1.75 eV. Of that relaxation, 0.07 eV is the correction for the cell's size, mostly for the ions' polarisation beyond it. The motion and its forces are only those within the cell. By the forces that set off that motion, the phonons' mean energy is 21 meV, and so the Huang–Rhys factor is 30. That makes the band 0.27 eV wide at half its height in the cold, and 0.43 eV at 300 K. The two states' parabolas cross 1.3 eV up, which is the classical barrier to capture without light. Any error in HSE06's gap passes into these energies. This capture is at the level (−1/−2), 2.36 eV above the valence-band top and 0.99 eV below the conduction-band bottom. That isn't among the levels above, since the state at a charge of −1 misses being stable by 0.10 eV where it comes nearest. In that state, with one unpaired electron and 73% of the atoms' spin on one Ge and two S, it has 1 S at 2.46 Å and 2 Ge at 2.52 to 2.57 Å, where S had 2 Ge at 2.22 Å, and lies 0.8 Å off the site, and one S atom has moved 1.1 Å towards the defect's site.", "At a charge of +2 at least one starting structure didn't settle, or rearranged the whole cell, and is left out.", "These further numbers aren't settled. Another state at a charge of +2 isn't counted, since the whole cell rearranged. If it is counted, then by r²SCAN+rVV10's own states, at +2, +1, 0, −1 and −2, (+2/0) lies 1.04 eV above the valence-band top.", "Another form of this crystal is 2 meV per atom lower, so this one may be unstable to a distortion that this supercell can't hold."]}, "run_times": {"this_property": ["Our DFT code, r²SCAN single point (48 atoms, 2×2×2 k-mesh): 22 s on 4 vCPUs (AMD EPYC).", "Our DFT code, r²SCAN single point (48 atoms, 32 k-points): 20 s on 16 vCPUs (AMD EPYC).", "Our DFT code, r²SCAN single point with band energies, 4 runs (48 atoms): from 15 s (16 k-points, bands at 4 k-points) to 40 s (2×2×2 k-mesh, bands at 31 k-points) on 16 vCPUs (AMD EPYC), summing to 99 s.", "Our DFT code, HSE06 single point with band energies (48 atoms, 9 k-points, bands at 2 k-points): 3.8 min on 32 vCPUs (AMD EPYC).", "Our DFT code, r²SCAN DFPT Γ-point phonons, permittivity and Born charges with their ground state (48 atoms, 16 k-points, further k-points of its own for the field's response): 4.5 min on 16 vCPUs (AMD EPYC).", "pydefect, finite-size charge corrections, 24 runs: 2 to 4 s each on 4 vCPUs, summing to 62 s.", "Its runs, timed or not, include those on the perfect crystal, and any on an element, but not those behind its hull of competing phases."]}}